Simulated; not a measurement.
{"formula": "Rb4U3O10", "space_group": "Cmmm", "property": "magnetic ordering temperature, exchange couplings and magnons", "method": {"name": "r²SCAN linear response, with a classical Monte Carlo", "program": "The DFT code and UppASD 6.0.2", "known_error": "Our tests had too few crystals with such spins to give its error."}, "notes": ["The spins are turned slightly, with all the electrons free to relax, and the energy is mapped on E = −Σ J e·e over pairs of unit vectors, so a positive J favours parallel spins.", "The response is on a k-mesh of 72 points, with 352 empty bands and a smearing of 0.05 eV.", "The response leaves out the U with which the crystal was relaxed.", "The Curie–Weiss temperature is much rougher than an ordering temperature, and can have the wrong sign where couplings compete.", "With the same couplings, quantum spins S would have mean-field and Curie–Weiss temperatures (S + 1)/S times as large as these classical ones.", "An element's sites are numbered as they come in the structure.", "The remaining notes are on the crystal's structure and ground state.", "The ground state's moments on uranium are the spins alone, without the orbital moments that spin–orbit coupling brings. The real moments on uranium, and their order, may be quite different, or they may vanish.", "In our tests on UO₂, CeO₂ and CeF₃, the gap in r²SCAN+U was about 1 to 3 eV too narrow (against the measured gaps in Chen and Kaltsoyannis, J. Phys. Chem. C 126, 11426, 2022; Lukens et al., Chemical Science, 2023; and Itoh et al., Journal of Luminescence, 2009).", "With spin–orbit coupling a gap in r²SCAN+U is usually too narrow, so it needn't be nearer the real one than the gap without.", "r²SCAN+U can choose the wrong magnetic order, or give one to a crystal that really has none.", "With a U, an order of the f orbitals can distort a crystal far more than it really does."], "caution": "Some of these results are doubtful; see the notes after them.", "structure": {"cell": {"a": 6.141, "b": 31.388, "c": 6.142}, "sites": [["Rb", "4i", 0, 0.2922, 0], ["Rb", "4i", 0, 0.4307, 0], ["Rb", "4j", 0, 0.0693, 0.5], ["Rb", "4j", 0, 0.2076, 0.5], ["U", "2a", 0, 0, 0], ["U", "2c", 0.5, 0, 0.5], ["U", "4i", 0, 0.1381, 0], ["U", "4j", 0, 0.3623, 0.5], ["O", "4i", 0, 0.0679, 0], ["O", "4i", 0, 0.2007, 0], ["O", "4j", 0, 0.3002, 0.5], ["O", "4j", 0, 0.4296, 0.5], ["O", "8o", 0.2524, 0, 0.2524], ["O", "16r", 0.245, 0.363, 0.2552]], "relaxed_in": "r²SCAN+U (U = 1 eV on uranium)", "starting_structure": "a calculated one from the Alexandria database"}, "values": {"curie_temperature_K": null}, "ground_state": {"method": "r²SCAN+U", "program": "dft", "energy_above_hull_meV_per_atom": 20, "magnetic_order": "ferrimagnetic"}, "notes_on_the_results": {"notes": ["Because of the f moments of U, none of the figures below is given as a value.", "In this calculation it is an insulator, with a gap of 0.39 eV. That is judged on a k-mesh, between whose points so narrow a gap may close. Its spins are U1 1.05, U2 1.03 and U3 1.01 μB, with what they induce around them. Spin–orbit coupling is left out, and the functional describes the f moments of U badly, so what follows may be far from the truth.", "The chief couplings in meV, each with the first atom's number of such neighbours and how their spins lie: U1–U3 −3.71 (2 at 4.33 Å, opposed); U1–U2 −2.76 (4 at 4.34 Å, opposed); U2–U3 −0.03 (8 at 6.14 Å, parallel).", "All of one atom's couplings add up to: U1 +18.3, U2 +10.6, U3 +3.78 meV. In such a sum each counts as positive where it favours this order. The model fades them out between 7 and 14 Å, and each sum is of the faded ones, though the chief couplings are given whole. In the model, parallel spins lie 9.3 meV per spin above this order, with the structure held.", "In the model this order is stable against every small turn, so no spiral, canting or other order lies lower.", "In a classical Monte Carlo (UppASD) it orders at 18 K, against 46 K in mean field. In one direction its order has next to no stiffness, since its layers or chains are hardly coupled or since couplings cancel, and a lone layer or chain of such spins never quite orders. So the Monte Carlo's figure is only an estimate: the temperature at which the order spreads across the finite sample that was simulated, or across one of its layers. Whether and where the real crystal orders would depend on its anisotropy and on quantum fluctuations, which are left out. The Curie–Weiss temperature is −37 K for these classical spins. In a ferrimagnet the Curie–Weiss temperature describes only the susceptibility far above the transition, and says little about the transition itself.", "Magnons, by UppASD's linear spin-wave theory without anisotropy: their band is 32 meV wide, and the stiffness D of ħω = Dq² is 30 meV Å², the geometric mean of three principal values that run from 2.6 to 100. That is an exchange stiffness A of 0.04 pJ/m.", "In our tests this response put near neighbours' couplings up to about 4 meV too far in favour of the order that it started from. With couplings as weak as these, that can decide whether the order is stable, and raise its temperature and its magnons' energies and speeds.", "The remaining notes are on the crystal's structure and ground state.", "The crystal's structure is within 0.1 Å of space group I4/mmm.", "The crystal's relaxation began in space group I4/mmm with 17 atoms in the primitive cell, and didn't keep that symmetry.", "Against the structure on which the magnetic orders were first compared, the lowest one's relaxation shifts atoms by up to 0.04 Å.", "The ground state's band edges weren't searched for again with spin–orbit coupling, so its gap with that may be too wide."]}, "run_times": {"this_property": ["r²SCAN single point (34 atoms, 36 k-points, spin-polarised, light settings): 34 s on 16 vCPUs (Intel Xeon).", "r²SCAN single point with exchange couplings (34 atoms, 72 k-points, spin-polarised): 6.3 min on 32 vCPUs (AMD EPYC).", "UppASD, classical Heisenberg Monte Carlo temperature scan with the model's ground state and spin waves (4 spins and 159 couplings per cell, supercells of some thousands of spins): 32 s on 16 vCPUs (AMD EPYC).", "Together these used 3.7 vCPU-hours."]}}